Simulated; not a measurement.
{"formula": "Y5NiBi2", "space_group": "Pnma", "property": "relaxed structure and formation energy", "method": {"name": "r²SCAN+rVV10", "program": "our DFT code", "known_error": "On compounds with a large volume per atom in our tests, it missed measured formation enthalpies by 0.06 eV per atom and volumes by 1.7% on average. Its competing phases and elements may have used any of our builds. Put on one zero, their energies agreed within 0.13 meV per atom in nine of ten, but about one magnetic run in fifty ended in another state."}, "notes": ["A learned potential took the relaxation's first steps, and DFT finished it. No distortion of lower symmetry was looked for, except any that an order of spins or orbitals brings, so the crystal may be unstable against one.", "The values with spin–orbit coupling rest on a further run, with no atom moved and the spins started along c. All the others leave it out. In our tests on six compounds, our DFT code and VASP differed by 0.01 eV per atom on average in the coupling's effect on the formation energy.", "The hull is built from a list of measured and predicted phases of these elements, in the same method. Most of those were relaxed by a learned potential and then loosely by DFT, which in a few left the potential's cell as it was.", "In our tests the cohesive energies of 22 transition metals missed by 0.4 eV per atom on average, and a compound carries its elements' errors in proportion.", "Without spin–orbit coupling, which lowers free atoms of Tl, Pb, Bi and Po, the cohesive energy is too high.", "The states at the Fermi level are averaged over about 0.1 eV.", "A label such as Y1 counts that element's sites, in the structure's order.", "Our list of phases has no other structure of this formula, so none was compared.", "r²SCAN+rVV10 can give a metal moments that are too large, or that the real one lacks, and can choose the wrong order."], "caution": "Some of these results are doubtful; see the notes after them.", "structure": {"cell": {"a": 12.305, "b": 8.842, "c": 8.058}, "sites": [["Y", "4c", 0.0014, 0.25, 0.0463], ["Y", "4c", 0.1897, 0.25, 0.625], ["Y", "4c", 0.2976, 0.25, 0.1575], ["Y", "8d", 0.0658, 0.538, 0.3218], ["Ni", "4c", 0.0106, 0.25, 0.4265], ["Bi", "8d", 0.1738, 0.0076, 0.9325]], "relaxed_in": "r²SCAN+rVV10", "before_relaxation": {"source": "a calculated one from the Alexandria database", "space_group": "Pnma", "cell": {"a": 12.37, "b": 8.96, "c": 8.082}, "sites": [["Y", "4c", 0.0006, 0.25, 0.0463], ["Y", "4c", 0.1932, 0.25, 0.6209], ["Y", "4c", 0.2957, 0.25, 0.1572], ["Y", "8d", 0.0649, 0.5414, 0.3219], ["Ni", "4c", 0.011, 0.25, 0.4247], ["Bi", "8d", 0.1732, 0.0096, 0.9287]]}}, "values": {"formation_energy_eV_per_atom": -0.707, "energy_above_hull_meV_per_atom": 0, "cohesive_energy_eV_per_atom": 4.67, "band_gap_eV": 0.0, "states_at_fermi_level_per_eV_per_atom": 0.57, "unenhanced_sommerfeld_coefficient_mJ_per_K2_per_mol_of_atoms": 1.34, "density_g_per_cm3": 6.98, "volume_Å3_per_atom": 27.4, "magnetic_order": "ferromagnetic", "kind_of_order_is_decided_in_this_method": false, "net_moment_μB_per_formula_unit": 1.19, "formation_energy_with_spin_orbit_eV_per_atom": -0.69, "band_gap_with_spin_orbit_eV": 0.0, "states_at_fermi_level_with_spin_orbit_per_eV_per_atom": 0.57, "dimensions_of_bonding": 3, "is_polar": false, "nearest_neighbours_Å": {"Y–Ni": 2.71, "Y–Bi": 3.14}, "neighbours": {"Y1": "1 Ni at 3.07 Å, 4 Bi (2 at 3.14 and 2 at 3.15 Å) and 6 Y at 3.46 to 3.75 Å", "Y2": "1 Ni at 2.72 Å, 4 Bi (2 at 3.23 and 2 at 3.28 Å) and 2 Y at 3.69 Å", "Y3": "1 Ni at 2.71 Å, 4 Bi (2 at 3.19 and 2 at 3.20 Å) and 4 Y (1 at 3.46, 2 at 3.70 and 1 at 3.75 Å)", "Y4": "2 Ni at 2.77 and 2.92 Å (107° apart), 3 Bi (1 at 3.34, 1 at 3.43 and 1 at 3.60 Å) and 8 Y at 3.36 to 3.88 Å", "Ni": "7 Y at 2.71 to 3.07 Å", "Bi": "9 Y at 3.14 to 3.60 Å"}, "lowest_mixture_of_other_formulas": [{"formula": "Y5Bi3", "space_group": "Pnma", "share_of_atoms": 0.615, "formation_energy_eV_per_atom": -0.889, "structure_is_from": "the Materials Project"}, {"formula": "Y12Ni6Bi", "space_group": "Im-3", "share_of_atoms": 0.365, "formation_energy_eV_per_atom": -0.378, "structure_is_from": "Alexandria"}, {"formula": "YNi", "space_group": "Pnma", "share_of_atoms": 0.019, "formation_energy_eV_per_atom": -0.363, "structure_is_from": "the Materials Project"}], "energy_above_that_mixture_meV_per_atom": -15}, "notes_on_the_results": {"notes": ["A rougher run with slight opposed spins ended close enough in energy to parallel spins that those may not be the lowest, so the kind of order isn't decided.", "The formation energy is relative to hcp Y (ferromagnetic in r²SCAN+rVV10, unlike the real metal; the moments lower that metal by about 40 meV per Y atom), ferromagnetic fcc Ni and rhombohedral Bi.", "The relaxed crystal is itself among the listed phases, one built by analogy with a form of Ho₅NiBi₂."]}, "run_times": {"relaxation_and_ground_state": ["The learned potential PET-OMat, first guess at the structure, which DFT may not use (32 atoms): 14 s on 4 vCPUs (AMD EPYC).", "Our DFT code, r²SCAN+rVV10 single point, 11 runs: from 16 s (32 atoms, 36 k-points, light settings) to 4.9 min (32 atoms, 36 k-points, spin-polarised, light settings) on 16 vCPUs (Intel Xeon), summing to 20 min.", "Our DFT code, r²SCAN+rVV10 relaxation, 2 runs (32 atoms, 48 k-points): 55 s (6 steps) and 83 s (spin-polarised, 5 steps) on 16 vCPUs.", "Our DFT code, r²SCAN+rVV10 single point with band energies (32 atoms, 96 k-points, bands at 72 k-points, spin-polarised): 4.8 min on 16 vCPUs (Intel Xeon).", "Our DFT code, r²SCAN+rVV10 single point with density of states (32 atoms, 24 k-points, 192-point k-mesh for the density of states, spin-polarised): 2.4 min on 16 vCPUs (Intel Xeon).", "Our DFT code, r²SCAN+rVV10+SOC single point with density of states (32 atoms, 24 k-points, 192-point k-mesh for the density of states): 5.2 min on 16 vCPUs (Intel Xeon).", "Together these used 9.3 vCPU-hours."]}}